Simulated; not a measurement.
{"formula": "Zn3InGa2", "space_group": "C2/m", "property": "electric field gradients and quadrupole couplings", "method": {"name": "r²SCAN", "program": "dft", "known_error": "In our tests on 74 crystals, 83 quadrupole couplings of various elements lay typically 10% from the measured ones, and within 25% four times in five, though small ones can be far off."}, "notes": ["The gradients are for atoms at rest. Vzz is the tensor's principal value of largest size. A coupling is the size of eQVzz/h, for the isotope's tabulated quadrupole moment Q (Stone, IAEA, INDC(NDS)-0833, 2021). A site's number counts its element's sites in the structure's order.", "Spin–orbit coupling is left out, which can move the gradients at and beside In. In our tests it moved some heavy elements' by next to nothing, and Bi's in Bi₂Se₃ by over half."], "caution": "Some of these results are doubtful; see the notes after them.", "structure": {"cell": {"a": 14.935, "b": 4.081, "c": 8.193, "beta": 119.17}, "sites": [["Zn", "4i", 0.0194, 0, 0.3665], ["Zn", "4i", 0.3113, 0, 0.0773], ["Zn", "4i", 0.3203, 0, 0.539], ["In", "4i", 0.1435, 0, 0.1573], ["Ga", "4i", 0.1795, 0, 0.6929], ["Ga", "4i", 0.4967, 0, 0.1557]], "relaxed_in": "r²SCAN", "starting_structure": "a calculated one from the Alexandria database"}, "values": {"sites": {"Zn1": {"Vzz_1e21_V_per_m2": -2.66, "asymmetry": 0.04, "isotope": "67Zn", "quadrupole_coupling_size_MHz": 7.84, "highest_NQR_line_MHz": 2.35}, "Zn2": {"Vzz_1e21_V_per_m2": 1.96, "asymmetry": 0.62, "isotope": "67Zn", "quadrupole_coupling_size_MHz": 5.77, "highest_NQR_line_MHz": 1.63}, "Zn3": {"Vzz_1e21_V_per_m2": 1.45, "asymmetry": 0.75, "isotope": "67Zn", "quadrupole_coupling_size_MHz": 4.29, "highest_NQR_line_MHz": 1.18}, "In": {"Vzz_1e21_V_per_m2": 2.44, "asymmetry": 0.5, "isotope": "115In", "quadrupole_coupling_size_MHz": 45.5, "highest_NQR_line_MHz": 7.43}, "Ga1": {"Vzz_1e21_V_per_m2": -3.87, "asymmetry": 0.14, "Vzz_axis": "towards a neighbouring Zn", "isotope": "69Ga", "quadrupole_coupling_size_MHz": 16.0, "highest_NQR_line_MHz": 8.03}, "Ga2": {"Vzz_1e21_V_per_m2": 2.57, "asymmetry": 0.63, "Vzz_axis": "along b", "isotope": "69Ga", "quadrupole_coupling_size_MHz": 10.6, "highest_NQR_line_MHz": 5.66}}}, "ground_state": {"method": "r²SCAN", "program": "dft", "energy_above_hull_meV_per_atom": 101, "magnetic_order": "none"}, "notes_on_the_results": {"notes": ["At Ga2, a coarser mesh of k-points changes the gradient by 7%.", "By Löwdin's projections, Ga1's p orbital along the axis of Vzz holds 1.06 electrons, and the two across it 0.90 each on average; Ga2's p orbital along the axis of Vzz holds 0.85 electrons, and the two across it 0.92 each on average. These counts move charge from anions to cations, so they compare only between sites with like neighbours, and to about 0.03 electron. In our tests an imbalance of under 0.2 electron followed the gradient poorly.", "At Zn1, Zn2, Zn3 and In, a coarser mesh of k-points may change the gradient by up to a quarter, or by 0.04 × 10²¹ V/m² where it is small."]}, "run_times": {"this_property": ["r²SCAN single point with electric field gradients, 2 runs (12 atoms): 15 s (450 k-points) and 27 s (960 k-points) on 16 vCPUs (AMD EPYC).", "r²SCAN single point (12 atoms, 432 k-points): 43 s on 16 vCPUs (AMD EPYC).", "Together these used 23 vCPU-minutes."]}}